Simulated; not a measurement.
{"formula": "Li2TbSbS4", "space_group": "P2/m", "property": "relaxed structure and formation energy", "method": {"name": "r²SCAN", "program": "our DFT code", "known_error": "On compounds of trivalent lanthanides with 4f in the core in our tests, it missed measured volumes by 1.5% and five formation enthalpies by 0.1 eV per atom on average. Its competing phases and elements may have used any of our builds. Put on one zero, their energies agreed within 0.13 meV per atom in nine of ten, but about one magnetic run in fifty ended in another state."}, "notes": ["A learned potential took the relaxation's first steps, and DFT finished it. No distortion of lower symmetry was looked for, except any that an order of spins or orbitals brings, so the crystal may be unstable against one.", "The values with spin–orbit coupling rest on a further run, with no atom moved. All the others leave it out.", "The hull is built from a list of measured and predicted phases of these elements, in the same method. Most of those were relaxed by a learned potential and then loosely by DFT, which in a few left the potential's cell as it was.", "A label such as Li1 counts that element's sites, in the structure's order.", "The formation energy is relative to bcc Li, hcp Tb (taken without spin, though weak 5d moments would lower that metal by about 20 meV per atom in r²SCAN with 4f frozen), rhombohedral Sb and orthorhombic S₈.", "Our list of phases has no other structure of this formula, so none was compared.", "Tb is calculated as trivalent, with its 4f electrons held in the core, so their moment and levels are left out. Its PAW file is pslibrary's, regenerated with an added f projector that was set by agreement with VASP.", "Holding 4f in the core leaves false steps in formation energy from one lanthanide to the next. The energy above the hull mostly cancels these steps. A frozen 4f shell overstates the lanthanides' contraction. In our r²SCAN tests against measured cells, insulators' volumes were typically 2% too large with Pr or Nd and 1 to 2% too small with Dy to Tm, against 0.5% too large with Y, La or Lu.", "The gap in r²SCAN is typically 20 to 30% too narrow, by our tests.", "Its values with spin–orbit coupling are our DFT code's without it, plus the changes that VASP finds in r²SCAN, since our DFT code can't add it with our PAW files that hold 4f electrons in the core."], "values": {"formation_energy_eV_per_atom": -1.423, "energy_above_hull_meV_per_atom": 29, "band_gap_eV": 1.69, "gap_is_direct": false, "least_direct_gap_eV": 2.1, "density_g_per_cm3": 4.27, "volume_Å3_per_atom": 20.55, "magnetic_order_without_4f_moments": "none", "formation_energy_with_spin_orbit_eV_per_atom": -1.417, "band_gap_with_spin_orbit_eV": 1.64, "least_direct_gap_with_spin_orbit_eV": 2.05, "dimensions_of_bonding": 3, "is_polar": false, "nearest_neighbours_Å": {"Li–S": 2.72, "Sb–S": 2.74, "Tb–S": 2.74}, "neighbours": {"Li1": "6 S (4 at 2.72 and 2 at 2.76 Å) [LiS₆ octahedron]", "Li2": "6 S (4 at 2.73 and 2 at 2.74 Å) [LiS₆ octahedron]", "Tb": "6 S (4 at 2.74 and 2 at 2.75 Å) [TbS₆ octahedron]", "Sb": "6 S (2 at 2.74 and 4 at 2.75 Å) [SbS₆ octahedron]", "S1": "3 Li (2 at 2.73 and 1 at 2.76 Å), 1 Sb at 2.74 Å and 2 Tb at 2.74 Å", "S2": "3 Li (2 at 2.72 and 1 at 2.74 Å), 1 Tb at 2.75 Å and 2 Sb at 2.75 Å"}, "shortest_distances_of_other_pairs_Å": {"Li–Tb": 3.83, "Li–Sb": 3.83, "Li–Li": 3.9, "Tb–Tb": 3.9, "Sb–Sb": 3.9, "Tb–Sb": 3.92}, "lowest_mixture_of_other_formulas": [{"formula": "LiSbS2", "space_group": "Pnma", "share_of_atoms": 0.5, "formation_energy_eV_per_atom": -0.787, "structure_is_from": "our own calculations"}, {"formula": "LiTbS2", "space_group": "R-3m", "share_of_atoms": 0.5, "formation_energy_eV_per_atom": -2.118, "structure_is_from": "the Materials Project"}], "energy_above_that_mixture_meV_per_atom": 29}, "structure": {"cell": {"a": 6.593, "b": 3.902, "c": 6.807, "beta": 110.15}, "sites": [["Li", "1a", 0, 0, 0], ["Li", "1f", 0, 0.5, 0.5], ["Tb", "1e", 0.5, 0.5, 0], ["Sb", "1g", 0.5, 0, 0.5], ["S", "2m", 0.2495, 0, 0.7481], ["S", "2n", 0.2465, 0.5, 0.2474]], "relaxed_in": "r²SCAN", "before_relaxation": {"source": "a calculated one from the Alexandria database", "space_group": "P2/m", "cell": {"a": 6.601, "b": 3.917, "c": 6.823, "beta": 110.13}, "sites": [["Li", "1a", 0, 0, 0], ["Li", "1f", 0, 0.5, 0.5], ["Tb", "1e", 0.5, 0.5, 0], ["Sb", "1g", 0.5, 0, 0.5], ["S", "2m", 0.2486, 0, 0.7483], ["S", "2n", 0.2453, 0.5, 0.2473]]}}, "notes_on_the_results": {"notes": ["Through its 6 S, Li1 shares edges with 6 Li, 4 Tb and 2 Sb, and corners with 6 Sb. Through its 6 S, Li2 shares edges with 6 Li, 2 Tb and 4 Sb, and corners with 6 Tb. Through its 6 S, Tb shares edges with 6 Li, 2 Tb and 4 Sb, and corners with 6 Li. Through its 6 S, Sb shares edges with 6 Li, 4 Tb and 2 Sb, and corners with 6 Li.", "No moments survive from a start with parallel spins.", "The band gap is indirect, from the zone-boundary point k = (0, 0.5, 0) to the zone-boundary point k = (0.5, 0, 0). The least direct gap lies at the zone-boundary point k = (0, 0, 0.5). Here k is in the reciprocal axes of the conventional cell.", "In VASP's r²SCAN, the gap with spin–orbit coupling is 1.65 eV, against 1.69 eV without it."]}, "run_times": {"relaxation_and_ground_state": ["The learned potential PET-OMat, first guess at the structure, which DFT may not use (8 atoms): 7 s on 4 vCPUs (AMD EPYC).", "Our DFT code, r²SCAN single point, 2 runs (8 atoms): 14 s (54 k-points, spin-polarised) and 15 s (240 k-points) on 4 vCPUs (Intel Xeon).", "Our DFT code, r²SCAN relaxation (8 atoms, 54 k-points, 6 steps): 14 s on 4 vCPUs (Intel Xeon).", "Our DFT code, r²SCAN single point with band energies, 3 runs (8 atoms, 54 k-points): from 7 s (bands at 10 k-points) to 21 s (bands at 136 k-points) on 4 vCPUs (Intel Xeon), summing to 42 s."]}}